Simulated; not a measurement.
{"formula": "Ho3SbO3", "space_group": "C2/m", "property": "refractive index and optical absorption", "method": {"name": "r²SCAN by independent particles, moved to HSE06's gap, without excitons, local fields, phonons or spin–orbit coupling", "program": "our DFT code"}, "notes": ["If p, d or f levels of Sb form a band edge, spin–orbit coupling mixes them, which can brighten a weak or forbidden transition, though not one that parity forbids, and can shrink the spread between polarisations. The 4f electrons of Ho are held in the core, so every transition from or to them is missing, and the real crystal can absorb light below these onsets.", "The onsets share the error of HSE06's gap. In our tests on six semiconductors with 4f electrons in the core, HSE06's gap was narrower than the measured one, mostly an edge of absorption, by 0.35 eV on average and by up to 0.6.", "Coordinates of k are in the reciprocal axes of the conventional cell.", "The remaining notes are on the crystal's structure and ground state.", "Ho is calculated as trivalent, with its 4f electrons held in the core, so their moment and levels are left out. Its PAW file is pslibrary's, regenerated with an added f projector that was set by agreement with VASP.", "The ground state's values with spin–orbit coupling are our DFT code's without it, plus the changes that VASP finds in r²SCAN, since our DFT code can't add it with our PAW files that hold 4f electrons in the core."], "values": {"refractive_index_at_long_wavelengths": 2.83, "electronic_permittivity": 8.02, "refractive_index_at_589_nm": 3.07, "refractive_index_at_589_nm_by_polarisation": {"at 14° from a": 2.83, "along b": 3.36, "at 42° from c": 3.15}, "birefringence_at_long_wavelengths": 0.598, "birefringence_at_589_nm": 0.531, "abbe_number": null, "onset_of_direct_absorption_at_1_per_μm_eV": 1.61, "onset_above_band_gap_eV": 0.73, "onset_of_direct_absorption_at_10_per_μm_eV": 1.78, "direct_absorption_at_589_nm_per_μm": 12, "efficiency_of_an_ideal_solar_cell_0.5_μm_thick_by_direct_absorption_percent": 14.0}, "structure": {"cell": {"a": 12.964, "b": 3.83, "c": 11.606, "beta": 118.51}, "sites": [["Ho", "4i", 0.1205, 0, 0.4414], ["Ho", "4i", 0.129, 0, 0.9005], ["Ho", "4i", 0.344, 0, 0.7934], ["Sb", "4i", 0.3806, 0, 0.3189], ["O", "4i", 0.0629, 0, 0.1938], ["O", "4i", 0.3106, 0, 0.5911], ["O", "4i", 0.3374, 0, 0.9862]], "relaxed_in": "r²SCAN", "starting_structure": "a measured one from the Crystallography Open Database"}, "ground_state": {"method": "r²SCAN", "program": "our DFT code", "energy_above_hull_meV_per_atom": 37, "magnetic_order_without_4f_moments": "none"}, "notes_on_the_results": {"notes": ["Every transition is moved up by 0.25 eV, which makes the least direct gap 1.44 eV, as in HSE06. The band gap in HSE06 is 0.88 eV, and without phonons nothing is absorbed between the two.", "The transition across r²SCAN's least direct gap, at a point near k = (0.8, 0, −0.8), is weak: its Kane energy 2|p|²/m is 0.02 eV, as a mean over polarisations. The first transition at that point whose mean Kane energy is 1 eV or more lies 0.36 eV higher.", "Some polarisation reaches 1 per μm at 1.56 eV, and at 2.22 eV all of them do, a spread of 0.66 eV. The first polarisation lies along b and the last along a, 90° apart.", "Up to 8 eV, the mean ε₂, smoothed, has 5 peaks, of which the lowest in energy and the most prominent are 4.6 at 1.9 eV, 8.4 at 3.5 eV, 8.9 at 4.1 eV and 7.6 at 5.6 eV.", "Light of 589 nm lies above the direct gap, so the index there is the real part of a complex one, which we haven't tested and which can change fast with the wavelength. The mean index doesn't rise from 656 nm to 486, where it is 3.12 and 2.99, so it has no Abbe number.", "Sunlight (AM1.5G) offers 52.1 mA/cm² above the band gap of 0.88 eV, of which a film 500 nm thick on a mirror, with no reflection at its front, absorbs 26.4 by direct transitions. With only the radiative loss of a perfect absorber with that gap, a film's efficiency would be 14.0%. With so indirect a gap a real film also absorbs with a phonon's help, as silicon does, and could be far more efficient.", "The remaining notes are on the crystal's structure and ground state.", "At its size, the gap in r²SCAN is typically 20 to 40% too narrow, by our tests, and can be under half the real one."], "on_the_method": {"known_error": "We have no test with 4f electrons held in the core, and in our tests on 54 other crystals with direct gaps over 1.2 eV, it missed the refractive index measured below the gap by 3% on average."}}, "run_times": {"this_property": ["Our DFT code, HSE06 single point with band energies (14 atoms, 100 k-points, bands at 7 k-points): 8.6 min on 16 vCPUs (AMD EPYC).", "Our DFT code, r²SCAN single point with independent-particle optics, 2 runs (14 atoms, 135 k-points): 34 s (1 k-point for the optics, 50 empty bands) and 19 min (81 empty bands) on 4 vCPUs (AMD EPYC).", "Together these used 3.6 vCPU-hours."]}}